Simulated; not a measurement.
{"formula": "LaPt4Bi", "space_group": "F-43m", "property": "Bader charges", "method": {"name": "r²SCAN, with Bader's analysis of the density", "program": "our DFT code", "known_error": "In our tests on over 100 crystals, our DFT code's and VASP's mean charges of an element differed by 0.01 e in the median, and by about 0.3 e at most, in perchlorates, where our DFT code's match a calculation with all the electrons."}, "notes": ["A Bader charge is not an oxidation state: in a salt it's usually smaller, and in an alloy it also counts how the atoms share the space.", "Our own script averages the atoms' charges, and gives any maximum of the density on a bond between two like atoms of a non-metal or metalloid to those atoms.", "Electrons between the atoms, as in an electride, count as an atom's unless the density has a maximum there.", "The values leave out spin–orbit coupling."], "caution": "The crystal's structure or ground state is in some doubt; see the notes after the results.", "structure": {"cell": {"a": 7.772}, "sites": [["La", "4a", 0, 0, 0], ["Pt", "16e", 0.6247, 0.6247, 0.6247], ["Bi", "4c", 0.25, 0.25, 0.25]], "relaxed_in": "r²SCAN", "starting_structure": "a calculated one from the Alexandria database"}, "values": {"mean_charges_e": {"La": 1.64, "Pt": -0.54, "Bi": 0.52}, "mean_basin_volumes_Å3": {"La": 18.9, "Pt": 19.1, "Bi": 22.0}}, "ground_state": {"method": "r²SCAN", "program": "our DFT code", "energy_above_hull_meV_per_atom": 94, "magnetic_order": "none"}, "notes_on_the_results": {"notes": ["The remaining notes are on the crystal's structure and ground state.", "Spin–orbit coupling takes the ground state's density of states at the Fermi level from 0.39 to 0.57 per eV per atom. So large a change may come from a sharp peak, and is then unreliable."]}, "run_times": {"this_property": ["Our DFT code, r²SCAN single point with Bader charges (6 atoms, 9×9×9 k-mesh): 21 s on 4 vCPUs (Intel Xeon)."]}}